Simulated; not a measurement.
{"formula": "SrBi2Te4", "space_group": "R-3m", "property": "large polarons", "method": {"name": "r²SCAN+rVV10, by Fröhlich's model and Feynman's solution of it, from the band masses, the Born charges and the vibrations at Γ, with the response to a field in r²SCAN", "program": "dft", "known_error": "In our tests on six simple semiconductors and halides, the electrons' coupling lay within 20% of the value that follows from measurements in five (listed by Devreese, arXiv:cond-mat/0004497) and was half of it in CuCl (whose measured phonon we took from memory), and holes, edges of d or f bands and compounds of Pb, Bi or Po weren't tested."}, "notes": ["Spin–orbit coupling is left out. Where an edge is made of the levels of Bi or Te, other than s levels, it can change that carrier's mass severalfold, and the other values change with the mass.", "Masses are in electron masses, at the polar phonons' energy from each band edge, and α is the Fröhlich coupling. The model leaves out short-range forces, which can trap a carrier whatever its α.", "The remaining notes are on the crystal's structure and ground state.", "Without spin–orbit coupling, the gap in r²SCAN+rVV10 of a compound of Pb, Bi or Po can be far wider than the real one, as it is in PbTe and Bi₂Te₃.", "With spin–orbit coupling a gap in r²SCAN+rVV10 is usually too narrow, so it needn't be nearer the real one than the gap without."], "caution": "Some of these results are doubtful; see the notes after them.", "values": {"electron_frohlich_coupling": 0.586, "electron_polaron_binding_meV": 8.7, "electron_polaron_mass_m_e": 0.2, "hole_frohlich_coupling": 0.874, "hole_polaron_binding_meV": 13, "hole_polaron_mass_m_e": 0.5, "mean_longitudinal_polar_phonon_meV": 15}, "structure": {"cell": {"a": 4.482, "c": 43.178}, "sites": [["Sr", "3a", 0, 0, 0], ["Bi", "6c", 0, 0, 0.4273], ["Te", "6c", 0, 0, 0.1322], ["Te", "6c", 0, 0, 0.2864]], "relaxed_in": "r²SCAN+rVV10", "starting_structure": "a calculated one, made by putting other elements into a structure from the Materials Project or the Crystallography Open Database and relaxing it with the learned potential PET-OMat"}, "ground_state": {"method": "r²SCAN+rVV10", "program": "dft", "energy_above_hull_meV_per_atom": 39, "magnetic_order": "none"}, "notes_on_the_results": {"notes": ["ε∞ is 13.67 and ε₀ is 36.0, and 1/ε∞ − 1/ε₀, as a mean over directions, is 0.0437. The longitudinal polar modes that screen most lie between 8 and 20 meV.", "Electrons, at Γ: the conductivity mass is 0.17, and α uses ⟨√m⟩² = 0.19. Summed over the polar modes, α is 0.59, and with a mean phonon of 15 meV the length √(ħ/2mω) is 36.9 Å. The polaron is bound by 8.7 meV, and its mass is 0.20. With the band's anisotropy, the coupling adds to the polaron's mass, to first order, as α = 0.69 would in a round band. By direction and band, the masses run from about 0.12 to 0.64 or more, so one mass stands for them only roughly.", "Holes, at Γ: the conductivity mass is 0.42, and α uses ⟨√m⟩² = 0.42. Summed over the polar modes, α is 0.87, and with a mean phonon of 15 meV the length √(ħ/2mω) is 24.7 Å. The polaron is bound by 13.0 meV, and its mass is 0.50. With the band's anisotropy, the coupling adds to the polaron's mass, to first order, as α = 1.02 would in a round band. By direction and band, the masses run from about 0.27 to 1.3 or more, so one mass stands for them only roughly.", "Each band within 0.12 eV of an edge is calculated out to 0.4 Å⁻¹ from it, and interpolated smoothly between the calculated directions. The conductivity mass is from the carriers' mean squared speed in those bands, by Boltzmann's weights. Their kT is set to two fifths of the phonons' energy, so that a parabolic band's current would be carried at that energy.", "For the coupling and the range of masses, a band is taken as a parabola in each direction, which understates α and the polaron's mass where it flattens further out. Where it doesn't reach the phonons' energy, the parabola is fitted where it comes nearest to that, and is rough. In the coupling, a split-off band counts by its Boltzmann factor at 300 K, or is left out if it's over 0.04 eV away and flat in some direction. A polaron's mass is the conductivity mass times the factor that Feynman's whole solution gives for the ellipsoid that best fits its band.", "With so narrow a calculated gap, ε∞ and a light band's mass can be far off, and the polarons' values with them.", "Spin–orbit coupling closes the gap in r²SCAN+rVV10, so these values, which leave it out, may be far off."]}, "run_times": {"this_property": ["r²SCAN+rVV10 finite-difference Γ-point phonons with their ground state (7 atoms, 98 k-points): 3.0 min on 4 vCPUs (Intel Xeon Platinum 8259CL).", "r²SCAN DFPT permittivity and Born charges with their ground state (7 atoms, 98 k-points, 392-point k-mesh for the density and further k-points of its own for the field's response): 3.9 min on 4 vCPUs (Intel Xeon 6975P-C).", "r²SCAN+rVV10 single point with band energies (7 atoms, 98 k-points, bands at 56 k-points): 26 s on 4 vCPUs (Intel Xeon).", "Together these used 29 vCPU-minutes."]}}